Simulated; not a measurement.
{"formula": "C12H18N8O2", "space_group": "P-1", "property": "refractive index and optical absorption", "method": {"name": "r²SCAN+rVV10 by independent particles, moved to HSE06's gap, without excitons, local fields, phonons or spin–orbit coupling", "program": "dft", "known_error": "In our tests on three crystals of molecules or rare-gas atoms the refractive index was 6 to 9% too high, partly because their relaxed cells are denser than the measured ones."}, "notes": ["Local fields, which are strong in a molecule or a molecular ion, would lower the index most along its bonds, and can halve the birefringence, though they hardly changed a carbonate's.", "The onsets rest on HSE06's gap, which is too narrow in such crystals, and leave out excitons, which lower a real edge and so take back much of that error, or reverse it. In our two tests, that gap lay 0.3 and 0.4 eV above the measured edge of absorption.", "Coordinates of k are in the reciprocal axes of the conventional cell.", "The remaining notes are on the crystal's structure and ground state.", "In a crystal of molecules, the gap in r²SCAN+rVV10 was typically 35 to 45% narrower than by G₀W₀ in our tests."], "structure": {"cell": {"a": 7.532, "b": 7.278, "c": 7.849, "alpha": 97.68, "beta": 108.3, "gamma": 113.17}, "sites": [["C", "2i", 0.0312, 0.3854, 0.2579], ["C", "2i", 0.0492, 0.302, 0.0902], ["C", "2i", 0.0733, 0.0738, 0.5989], ["C", "2i", 0.1185, 0.7848, 0.0848], ["C", "2i", 0.2453, 0.3184, 0.1053], ["C", "2i", 0.3033, 0.1257, 0.6532], ["H", "2i", 0.0274, 1.0036, 0.7031], ["H", "2i", 0.0587, 0.2182, 0.6155], ["H", "2i", 0.1666, 0.5702, 0.6327], ["H", "2i", 0.2826, 0.6847, 0.8732], ["H", "2i", 0.3275, 0.3242, 0.4814], ["H", "2i", 0.3251, -0.0138, 0.6516], ["H", "2i", 0.3492, 0.1096, 0.4034], ["H", "2i", 0.3986, 0.2361, 0.7934], ["H", "2i", 0.4495, 0.6923, 0.4185], ["O", "2i", 0.1899, 0.4682, 0.4141], ["N", "2i", 0.1535, 0.6267, 0.7521], ["N", "2i", 0.2596, 0.8553, 0.2311], ["N", "2i", 0.3885, 0.2238, 0.522], ["N", "2i", 0.4107, 0.3331, 0.1253]], "relaxed_in": "r²SCAN+rVV10", "starting_structure": "a measured one from the Crystallography Open Database"}, "values": {"refractive_index_at_long_wavelengths": 1.7, "electronic_permittivity": 2.89, "refractive_index_at_589_nm": 1.73, "refractive_index_at_589_nm_by_polarisation": {"at 24° from b": 1.52, "at 31° from c": 1.75, "at 40° from a": 1.9}, "birefringence_at_long_wavelengths": 0.352, "birefringence_at_589_nm": 0.382, "abbe_number": 32, "onset_of_direct_absorption_at_1_per_μm_eV": 5.18, "onset_above_band_gap_eV": 0.12, "onset_of_direct_absorption_at_10_per_μm_eV": 5.25, "direct_absorption_at_589_nm_per_μm": 0, "efficiency_of_an_ideal_solar_cell_0.5_μm_thick_by_direct_absorption_percent": 0.0}, "ground_state": {"method": "r²SCAN+rVV10", "program": "dft", "energy_above_hull_meV_per_atom": 170, "magnetic_order": "none"}, "notes_on_the_results": {"notes": ["Every transition is moved up by 0.97 eV, which makes the least direct gap 5.11 eV, as in HSE06. The band gap in HSE06 is 5.06 eV, and without phonons nothing is absorbed between the two.", "The transition across r²SCAN+rVV10's least direct gap, at a point near k = (0.1, −0.14, 0.42), is forbidden or nearly so: its Kane energy 2|p|²/m is under 0.01 eV. The first transition at that point whose mean Kane energy is 1 eV or more lies 0.43 eV higher.", "Some polarisation reaches 1 per μm at 5.15 eV, and at 5.43 eV all of them do, a spread of 0.28 eV. The first polarisation lies at 34° from b and the last at 36° from b, 46° apart.", "Up to 12 eV, the mean ε₂, smoothed by 0.1 eV, has 5 peaks, of which the lowest in energy and the most prominent are 2.3 at 5.7 eV, 4.0 at 6.3 eV, 2.7 at 7.3 eV and 3.0 at 8.4 eV."]}, "run_times": {"this_property": ["HSE06 single point with band energies (40 atoms, 18 k-points, bands at 9 k-points): 17 s on 16 vCPUs (AMD EPYC).", "r²SCAN+rVV10 single point with independent-particle optics (40 atoms, 48 k-points, 24-point k-mesh for the optics, 151 bands, k·p interpolation between the k-points): 22 s on 16 vCPUs (AMD EPYC).", "r²SCAN+rVV10 single point with independent-particle optics (40 atoms, 48 k-points, 1 k-point for the optics, 59 empty bands): 18 s on 16 vCPUs (AMD EPYC).", "Together these used 15 vCPU-minutes."]}}